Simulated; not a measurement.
{"formula": "TlAlPo2", "space_group": "I4/mcm", "property": "spin–orbit splittings at the band edges", "method": {"name": "r²SCAN with spin–orbit coupling", "program": "dft", "known_error": "In our tests on 11 semiconductors with no atom heavier than tellurium, r²SCAN's split-off energies were typically 5% under the measured ones (in Carrier and Wei, arXiv:cond-mat/0403409), while its gaps are usually too narrow, and its spin splittings have had only one test against measurement (Sakano et al., arXiv:1205.3005)."}, "notes": ["The bands, and so the gap, were made self-consistent with spin–orbit coupling, with no atom moved.", "The crystal has an inversion, which with time reversal keeps every level twofold, so no band's spins are split.", "Coordinates of k are in the reciprocal axes of the conventional cell.", "The remaining notes are on the crystal's structure and ground state.", "Nearly all the compounds of Po from which the hull is built are copies of like elements' compounds, so a missing competing phase is likelier than usual.", "The ground state's two gaps alone don't show whether spin–orbit coupling has inverted the bands.", "Without spin–orbit coupling, the gap in r²SCAN+rVV10 of a compound of Pb, Bi or Po can be far wider than the real one, as it is in PbTe and Bi₂Te₃.", "With spin–orbit coupling a gap in r²SCAN+rVV10 is usually too narrow, unless the bands are inverted, so it needn't be nearer the real one than the gap without."], "caution": "Some of these results are doubtful; see the notes after them.", "values": {"r²SCAN_gap_without_the_coupling_eV": 0.53, "r²SCAN_gap_with_the_coupling_eV": 0.1, "valence_top_at": "near k = (0.24, 0, 0)", "conduction_bottom_at": "zone-boundary point k = (1, 0, 0)", "valence_spin_splitting_meV": 0, "valence_spin_splitting_coefficient_α_eV_Å": 0, "conduction_spin_splitting_meV": 0, "conduction_spin_splitting_coefficient_α_eV_Å": 0}, "structure": {"cell": {"a": 8.686, "c": 6.963}, "sites": [["Tl", "4a", 0, 0, 0.25], ["Al", "4b", 0, 0.5, 0.25], ["Po", "8h", 0.1729, 0.6729, 0]], "relaxed_in": "r²SCAN+rVV10", "starting_structure": "a guess, made by putting other elements into another crystal's structure, with its cell estimated from like compounds, by learned potentials and a fit to DFT's volumes"}, "ground_state": {"method": "r²SCAN+rVV10", "program": "dft", "energy_above_hull_meV_per_atom": 0, "magnetic_order": "none"}, "notes_on_the_results": {"notes": ["In so narrow a gap the coupling may have inverted the bands, which this calculation doesn't check.", "Without the coupling, neither edge is a threefold level that lies clear of the other bands, so no split-off energy is given."]}, "run_times": {"this_property": ["r²SCAN single point, 2 runs (8 atoms): 11 s (32 k-points) and 16 s (192 k-points) on 4 vCPUs (Intel Xeon).", "r²SCAN single point with band energies, 3 runs (8 atoms, 96 k-points): from 20 s (bands at 8 k-points) to 40 s (bands at 59 k-points) on 4 vCPUs (Intel Xeon), summing to 82 s.", "r²SCAN+SOC single point with band energies (8 atoms, 4×4×4 k-mesh, with a search for the band edges over many further k-points): 4.8 min on 16 vCPUs (Intel Xeon).", "Together these used 84 vCPU-minutes."]}}